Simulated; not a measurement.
{"formula": "C6H5AgN2O2S", "space_group": "P2_1/c", "property": "Bader charges", "method": {"name": "r²SCAN+rVV10, with Bader's analysis of the density", "program": "our DFT code", "known_error": "In our tests on over 100 crystals, our DFT code's and VASP's mean charges of an element differed by 0.01 e in the median, and by about 0.3 e at most, in perchlorates, where our DFT code's match a calculation with all the electrons."}, "notes": ["Sites are numbered by element in the order of the structure's list, and are given only where an element's atoms differ by 0.05 e or more.", "A Bader charge is not an oxidation state: in a salt it's usually smaller, and in an alloy it also counts how the atoms share the space.", "Our own script averages the atoms' charges, and gives any maximum of the density on a bond between two like atoms of a non-metal or metalloid to those atoms.", "The remaining notes are on the crystal's structure and ground state.", "r²SCAN+rVV10 puts Cu's and Ag's filled d levels too high, so such a compound's gap is typically 0.6 to 1.1 eV too narrow, and can close."], "values": {"mean_charges_e": {"Ag": 0.58, "C": 0.62, "O": -1.26, "N": -1.28, "H": 0.13, "S": 0.11}, "charges_of_unlike_sites_e": {"C1": 0.57, "C2": 1.77, "C3": 0.45, "C4": -0.13, "C5": 0.51, "C6": 0.55, "H1": 0.16, "H2": 0.1, "H3": 0.12, "H4": 0.13, "H5": 0.13}, "mean_basin_volumes_Å3": {"Ag": 19.9, "C": 7.9, "O": 15.4, "N": 14.1, "H": 5.5, "S": 18.9}}, "structure": {"cell": {"a": 9.902, "b": 10.661, "c": 6.661, "beta": 100.28}, "sites": [["Ag", "4e", 0.0751, 0.0283, 0.3332], ["C", "4e", 0.1629, 0.7484, 0.9163], ["C", "4e", 0.2274, 0.2447, 0.8553], ["C", "4e", 0.2382, 0.6433, 0.3917], ["C", "4e", 0.2788, 0.1108, 0.844], ["C", "4e", 0.3474, 0.6298, 0.8674], ["C", "4e", 0.4207, 0.7386, 0.8482], ["O", "4e", 0.1075, 0.2393, 0.3936], ["O", "4e", 0.3075, 0.1704, 0.3243], ["N", "4e", 0.2179, 0.6358, 0.9017], ["N", "4e", 0.3666, 0.6472, 0.3593], ["H", "4e", 0.0585, 0.7468, 0.4442], ["H", "4e", 0.2992, 0.0916, 0.6909], ["H", "4e", 0.3734, 0.0969, 0.9541], ["H", "4e", 0.3893, 0.5369, 0.8529], ["H", "4e", 0.4751, 0.2359, 0.6807], ["S", "4e", 0.1529, 0.001, 0.9033]], "relaxed_in": "r²SCAN+rVV10", "starting_structure": "a measured one from the Crystallography Open Database"}, "ground_state": {"method": "r²SCAN+rVV10", "program": "our DFT code", "energy_above_hull_meV_per_atom": 277, "magnetic_order": "none"}, "notes_on_the_results": {"notes": ["The remaining notes are on the crystal's structure and ground state.", "Its volume ends 6% smaller than in the measured structure from which it began. The calculation leaves out thermal and zero-point expansion."]}, "run_times": {"this_property": ["Our DFT code, r²SCAN+rVV10 single point with Bader charges (68 atoms, 60 k-points): 41 s on 16 vCPUs (AMD EPYC)."]}}